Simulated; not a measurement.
{"formula": "LaS2", "space_group": "P2_1/c", "property": "band gap under pressure", "method": {"name": "r²SCAN, from cells of slightly less and more volume with the shape and atoms relaxed, at 0 K", "program": "dft", "known_error": "In our tests of r²SCAN on nine mostly stiff crystals without moments, the gap's dE/d ln V was on average 1.0 eV from the measured one and its dE/dP 7 meV per GPa, though a soft crystal's error per GPa can be many times that."}, "values": {"gap_slope_with_pressure_meV_per_GPa": -50.7, "gap_slope_with_log_volume_eV": 3.67, "least_direct_gap_slope_with_log_volume_eV": 3.63, "hydrostatic_bulk_modulus_GPa": 72.5}, "structure": {"cell": {"a": 8.215, "b": 4.149, "c": 8.226, "beta": 90.08}, "sites": [["La", "4e", 0.2232, 0.2082, 0.3695], ["S", "4e", 0.1347, 0.7352, 0.1261], ["S", "4e", 0.4974, 0.65, 0.3954]], "relaxed_in": "r²SCAN", "starting_structure": "a calculated one from the Materials Project"}, "ground_state": {"method": "r²SCAN", "program": "dft", "energy_above_hull_meV_per_atom": 0, "band_gap_eV": 0.93, "magnetic_order": "none"}, "notes_on_the_results": {"notes": ["With 2% less and more volume (steps of 0.02 in ln V), and the shape and atoms relaxed, the pressure changes by +1.52 and −1.38 GPa, which is a bulk modulus of 72.5 GPa. Each 1% of volume changes a by 0.25%, b by 0.36% and c by 0.39%, and the angles too.", "The r²SCAN gap changes by −75 meV when squeezed and by +72 meV when stretched, so dE/d ln V is 3.67 eV and dE/dP is −50.7 meV per GPa.", "The least direct gap changes by −73 meV when squeezed and by +72 meV when stretched, so its dE/d ln V is 3.63 eV and its dE/dP is −50.0 meV per GPa.", "The remaining notes are on the crystal's structure and ground state.", "At its size, the gap in r²SCAN is typically 20 to 40% too narrow, by our tests, and can be under half the real one."]}, "run_times": {"this_property": ["r²SCAN relaxation in a fixed cell, 7 runs (12 atoms, 150 k-points): from 13 s (3 steps) to 52 s (6 steps) on 16 vCPUs, summing to 3.4 min.", "r²SCAN single point with band energies, 2 runs (12 atoms, 80 k-points, bands at 46 k-points): 8 to 9 s each on 16 vCPUs (Intel Xeon).", "r²SCAN single point with band energies (12 atoms, 36 k-points, bands at 46 k-points): 16 s on 4 vCPUs (AMD EPYC).", "Together these used 61 vCPU-minutes."]}}